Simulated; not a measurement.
{"material": "amorphous Ti₀.₈La₀.₂O₁.₉ on 4H-SiC", "family": "amorphous insulators on GaN and silicon carbide", "design": {"channel": "4H-SiC", "host": "Ti", "guest": "La", "share": 0.2, "nitrogen": 0}, "what": "one periodic stack of amorphous Ti₀.₈La₀.₂O₁.₉ and 4H-SiC(0001), with two interfaces", "formula": "La6Ti24C120H24O69Si120", "method": "Quenched from the melt with the learned potential PET-MAD, and partly relaxed in r²SCAN with the channel's inner planes held. The barriers use this stack's line-up, HSE06 edges for the channel, and dielectric-dependent PBE0 edges for the vibrating glass. The channel is two mirrored halves, whose backs are capped with hydrogen and face each other across a gap.", "check_against_measurements": {"summary": "Barriers for holes were compared with 18 photoemission values from three groups, mostly of simple oxides on GaN. A change of insulator within one group's values was 0.63 eV off, against 1.03 eV for predicting no change, but among the metal oxides alone it was hardly better than predicting no change. Barriers for electrons failed the same check (1.6 eV off, no better than no change), and oxynitrides, the interface's own dipole and the other properties are unchecked.", "properties": {"barrier for holes": {"bar": "missed, with an error in a change of 0.63 eV, where 0.5 was allowed and predicting no change gives 1.03", "least_change_taken_as_resolved": "0.65 eV"}}, "failed": {"barrier for electrons": "an error in a change of 1.63 eV, against a bar of 0.50 and 1.60 for predicting no change"}}, "known_limit": "Against 12 measured cases on GaN and SiC, ten of this method's conduction edges were within about 0.8 eV, as often high as low. MgO's was about 3 eV too low, and that of an oxide of Al and Ti 1.5 eV too high. So a change in the barrier for electrons between insulators was no better than predicting none.", "caveats": ["By our own rule, a cell is partly crystallised if its cations' strongest Bragg peak is over half a perfect crystal's. Glassy ones have 0.15 to 0.4 of it, and some lie between.", "The hybrid's gaps of these glasses can miss those of real films by about 2 eV either way. Silica's is 9.9 eV against a measured 8.9 (Afanas'ev and Stesmans, 2000), and MgO's barriers on GaN are 2.3 eV for holes and 0.1 for electrons, against a measured 1.2 and 2.8 (Supardan and colleagues, 2019)."], "quench_ps": 14.1, "partly_crystallised": false, "strongest_bragg_peak_of_the_cations": 0.205, "barriers_ev": {"electrons": -0.348, "holes": 2.045}, "r2scan_gap_at_one_k_point_ev": 1.6, "largest_force_left_ev_angstrom": 0.399, "structure_from_learned_potential": {"lattice_angstrom": [[9.228, 5.328, 0.0], [-9.228, 5.328, 0.0], [0.0, 0.0, 42.991]], "sites_fractional": [["Si", 0.0029, 0.5049, 0.6395], ["Si", 0.1655, 0.8364, 0.6363], ["Si", 0.9981, 0.003, 0.637], ["Si", 0.1669, 0.3366, 0.6382], ["Si", 0.3314, 0.6681, 0.6363], ["Si", 0.3277, 0.1658, 0.6379], ["Si", 0.5013, 0.5031, 0.6386], ["Si", 0.6658, 0.8368, 0.6352], ["Si", 0.5002, 0.0015, 0.6374], ["Si", 0.665, 0.338, 0.6386], ["Si", 0.8306, 0.6714, 0.6382], ["Si", 0.8339, 0.1704, 0.6367], ["C", 0.1646, 0.669, 0.6224], ["C", 0.3335, 0.0019, 0.6231], ["C", 0.1643, 0.1686, 0.6227], ["C", 0.3343, 0.502, 0.6234], ["C", 0.4984, 0.8351, 0.6222], ["C", 0.4969, 0.3335, 0.6237], ["C", 0.6656, 0.6691, 0.6223], ["C", 0.8336, 0.0042, 0.622], ["C", 0.6664, 0.1707, 0.6234], ["C", 0.8347, 0.5043, 0.6246], ["C", 0.9986, 0.8359, 0.623], ["C", 0.9998, 0.3379, 0.6236], ["Si", 0.1657, 0.6666, 0.5788], ["Si", 0.3335, 0.0004, 0.579], ["Si", 0.1662, 0.1671, 0.579], ["Si", 0.3337, 0.5001, 0.5793], ["Si", 0.4994, 0.8334, 0.5785], ["Si", 0.4992, 0.3332, 0.5795], ["Si", 0.6663, 0.6666, 0.5788], ["Si", 0.8338, 0.001, 0.5784], ["Si", 0.6666, 0.1677, 0.5791], ["Si", 0.8339, 0.5008, 0.5798], ["Si", 0.9995, 0.8335, 0.5789], ["Si", 0.9999, 0.3344, 0.5793], ["C", 0.1667, 0.5, 0.5644], ["C", 0.3333, 0.8333, 0.5644], ["C", 0.1667, 1.0, 0.5644], ["C", 0.3333, 0.3333, 0.5644], ["C", 0.5, 0.6667, 0.5644], ["C", 0.5, 0.1667, 0.5644], ["C", 0.6667, 0.5, 0.5644], ["C", 0.8333, 0.8333, 0.5644], ["C", 0.6667, 1.0, 0.5644], ["C", 0.8333, 0.3333, 0.5644], ["C", 0.0, 0.6667, 0.5644], ["C", 0.0, 0.1667, 0.5644], ["Si", 0.1667, 0.5, 0.5203], ["Si", 0.3333, 0.8333, 0.5203], ["Si", 0.1667, 1.0, 0.5203], ["Si", 0.3333, 0.3333, 0.5203], ["Si", 0.5, 0.6667, 0.5203], ["Si", 0.5, 0.1667, 0.5203], ["Si", 0.6667, 0.5, 0.5203], ["Si", 0.8333, 0.8333, 0.5203], ["Si", 0.6667, 1.0, 0.5203], ["Si", 0.8333, 0.3333, 0.5203], ["Si", 0.0, 0.6667, 0.5203], ["Si", 0.0, 0.1667, 0.5203], ["C", 0.1667, 0.6667, 0.5056], ["C", 0.3333, 0.0, 0.5056], ["C", 0.1667, 0.1667, 0.5056], ["C", 0.3333, 0.5, 0.5056], ["C", 0.5, 0.8333, 0.5056], ["C", 0.5, 0.3333, 0.5056], ["C", 0.6667, 0.6667, 0.5056], ["C", 0.8333, 0.0, 0.5056], ["C", 0.6667, 0.1667, 0.5056], ["C", 0.8333, 0.5, 0.5056], ["C", 0.0, 0.8333, 0.5056], ["C", 0.0, 0.3333, 0.5056], ["Si", 0.1667, 0.6667, 0.4617], ["Si", 0.3333, 0.0, 0.4617], ["Si", 0.1667, 0.1667, 0.4617], ["Si", 0.3333, 0.5, 0.4617], ["Si", 0.5, 0.8333, 0.4617], ["Si", 0.5, 0.3333, 0.4617], ["Si", 0.6667, 0.6667, 0.4617], ["Si", 0.8333, 0.0, 0.4617], ["Si", 0.6667, 0.1667, 0.4617], ["Si", 0.8333, 0.5, 0.4617], ["Si", 0.0, 0.8333, 0.4617], ["Si", 0.0, 0.3333, 0.4617], ["C", 1.0, 0.5, 0.4472], ["C", 0.1667, 0.8333, 0.4472], ["C", 0.0, 0.0, 0.4472], ["C", 0.1667, 0.3333, 0.4472], ["C", 0.3333, 0.6667, 0.4472], ["C", 0.3333, 0.1667, 0.4472], ["C", 0.5, 0.5, 0.4472], ["C", 0.6667, 0.8333, 0.4472], ["C", 0.5, 1.0, 0.4472], ["C", 0.6667, 0.3333, 0.4472], ["C", 0.8333, 0.6667, 0.4472], ["C", 0.8333, 0.1667, 0.4472], ["Si", 1.0, 0.5, 0.4032], ["Si", 0.1667, 0.8333, 0.4032], ["Si", 0.0, 0.0, 0.4032], ["Si", 0.1667, 0.3333, 0.4032], ["Si", 0.3333, 0.6667, 0.4032], ["Si", 0.3333, 0.1667, 0.4032], ["Si", 0.5, 0.5, 0.4032], ["Si", 0.6667, 0.8333, 0.4032], ["Si", 0.5, 1.0, 0.4032], ["Si", 0.6667, 0.3333, 0.4032], ["Si", 0.8333, 0.6667, 0.4032], ["Si", 0.8333, 0.1667, 0.4032], ["C", 0.1667, 0.6667, 0.3885], ["C", 0.3333, 0.0, 0.3885], ["C", 0.1667, 0.1667, 0.3885], ["C", 0.3333, 0.5, 0.3885], ["C", 0.5, 0.8333, 0.3885], ["C", 0.5, 0.3333, 0.3885], ["C", 0.6667, 0.6667, 0.3885], ["C", 0.8333, 0.0, 0.3885], ["C", 0.6667, 0.1667, 0.3885], ["C", 0.8333, 0.5, 0.3885], ["C", 0.0, 0.8333, 0.3885], ["C", 0.0, 0.3333, 0.3885], ["H", 0.1667, 0.6667, 0.3636], ["H", 0.3333, 0.0, 0.3636], ["H", 0.1667, 0.1667, 0.3636], ["H", 0.3333, 0.5, 0.3636], ["H", 0.5, 0.8333, 0.3636], ["H", 0.5, 0.3333, 0.3636], ["H", 0.6667, 0.6667, 0.3636], ["H", 0.8333, 0.0, 0.3636], ["H", 0.6667, 0.1667, 0.3636], ["H", 0.8333, 0.5, 0.3636], ["H", 0.0, 0.8333, 0.3636], ["H", 0.0, 0.3333, 0.3636], ["Si", 0.0014, 0.4972, 0.9994], ["Si", 0.1692, 0.8342, 0.0001], ["Si", 0.0011, 0.0021, 0.0005], ["Si", 0.1681, 0.3351, 0.9983], ["Si", 0.3338, 0.6701, 0.9988], ["Si", 0.3336, 0.1667, 0.0008], ["Si", 0.5009, 0.5025, 0.0004], ["Si", 0.6691, 0.8361, 0.0006], ["Si", 0.5012, 0.0018, 0.0003], ["Si", 0.6708, 0.3368, 0.0004], ["Si", 0.8366, 0.6702, 0.9998], ["Si", 0.8327, 0.1654, 0.0004], ["C", 0.1672, 0.6665, 0.0142], ["C", 0.3347, 0.0009, 0.0147], ["C", 0.1683, 0.1688, 0.0143], ["C", 0.3344, 0.5034, 0.0135], ["C", 0.5007, 0.8346, 0.0144], ["C", 0.5017, 0.3354, 0.0146], ["C", 0.6681, 0.6679, 0.0144], ["C", 0.8345, 0.0009, 0.0156], ["C", 0.667, 0.1684, 0.0145], ["C", 0.8363, 0.5026, 0.0142], ["C", 0.0031, 0.8356, 0.0146], ["C", 0.0006, 0.3317, 0.0145], ["Si", 0.1668, 0.6664, 0.0583], ["Si", 0.3335, 0.0, 0.0587], ["Si", 0.1667, 0.1672, 0.0584], ["Si", 0.3332, 0.5008, 0.0581], ["Si", 0.4998, 0.8333, 0.0585], ["Si", 0.5003, 0.3338, 0.0586], ["Si", 0.6668, 0.6668, 0.0585], ["Si", 0.8336, 0.0003, 0.0589], ["Si", 0.6667, 0.167, 0.0586], ["Si", 0.834, 0.5006, 0.0583], ["Si", 0.0006, 0.8336, 0.0585], ["Si", 0.0002, 0.3329, 0.0583], ["C", 0.1667, 0.5, 0.0731], ["C", 0.3333, 0.8333, 0.0731], ["C", 0.1667, 1.0, 0.0731], ["C", 0.3333, 0.3333, 0.0731], ["C", 0.5, 0.6667, 0.0731], ["C", 0.5, 0.1667, 0.0731], ["C", 0.6667, 0.5, 0.0731], ["C", 0.8333, 0.8333, 0.0731], ["C", 0.6667, 1.0, 0.0731], ["C", 0.8333, 0.3333, 0.0731], ["C", 0.0, 0.6667, 0.0731], ["C", 0.0, 0.1667, 0.0731], ["Si", 0.1667, 0.5, 0.1171], ["Si", 0.3333, 0.8333, 0.1171], ["Si", 0.1667, 1.0, 0.1171], ["Si", 0.3333, 0.3333, 0.1171], ["Si", 0.5, 0.6667, 0.1171], ["Si", 0.5, 0.1667, 0.1171], ["Si", 0.6667, 0.5, 0.1171], ["Si", 0.8333, 0.8333, 0.1171], ["Si", 0.6667, 1.0, 0.1171], ["Si", 0.8333, 0.3333, 0.1171], ["Si", 0.0, 0.6667, 0.1171], ["Si", 0.0, 0.1667, 0.1171], ["C", 0.1667, 0.6667, 0.1318], ["C", 0.3333, 0.0, 0.1318], ["C", 0.1667, 0.1667, 0.1318], ["C", 0.3333, 0.5, 0.1318], ["C", 0.5, 0.8333, 0.1318], ["C", 0.5, 0.3333, 0.1318], ["C", 0.6667, 0.6667, 0.1318], ["C", 0.8333, 0.0, 0.1318], ["C", 0.6667, 0.1667, 0.1318], ["C", 0.8333, 0.5, 0.1318], ["C", 0.0, 0.8333, 0.1318], ["C", 0.0, 0.3333, 0.1318], ["Si", 0.1667, 0.6667, 0.1757], ["Si", 0.3333, 0.0, 0.1757], ["Si", 0.1667, 0.1667, 0.1757], ["Si", 0.3333, 0.5, 0.1757], ["Si", 0.5, 0.8333, 0.1757], ["Si", 0.5, 0.3333, 0.1757], ["Si", 0.6667, 0.6667, 0.1757], ["Si", 0.8333, 0.0, 0.1757], ["Si", 0.6667, 0.1667, 0.1757], ["Si", 0.8333, 0.5, 0.1757], ["Si", 0.0, 0.8333, 0.1757], ["Si", 0.0, 0.3333, 0.1757], ["C", 1.0, 0.5, 0.1902], ["C", 0.1667, 0.8333, 0.1902], ["C", 0.0, 0.0, 0.1902], ["C", 0.1667, 0.3333, 0.1902], ["C", 0.3333, 0.6667, 0.1902], ["C", 0.3333, 0.1667, 0.1902], ["C", 0.5, 0.5, 0.1902], ["C", 0.6667, 0.8333, 0.1902], ["C", 0.5, 1.0, 0.1902], ["C", 0.6667, 0.3333, 0.1902], ["C", 0.8333, 0.6667, 0.1902], ["C", 0.8333, 0.1667, 0.1902], ["Si", 1.0, 0.5, 0.2343], ["Si", 0.1667, 0.8333, 0.2343], ["Si", 0.0, 0.0, 0.2343], ["Si", 0.1667, 0.3333, 0.2343], ["Si", 0.3333, 0.6667, 0.2343], ["Si", 0.3333, 0.1667, 0.2343], ["Si", 0.5, 0.5, 0.2343], ["Si", 0.6667, 0.8333, 0.2343], ["Si", 0.5, 1.0, 0.2343], ["Si", 0.6667, 0.3333, 0.2343], ["Si", 0.8333, 0.6667, 0.2343], ["Si", 0.8333, 0.1667, 0.2343], ["C", 0.1667, 0.6667, 0.2489], ["C", 0.3333, 0.0, 0.2489], ["C", 0.1667, 0.1667, 0.2489], ["C", 0.3333, 0.5, 0.2489], ["C", 0.5, 0.8333, 0.2489], ["C", 0.5, 0.3333, 0.2489], ["C", 0.6667, 0.6667, 0.2489], ["C", 0.8333, 0.0, 0.2489], ["C", 0.6667, 0.1667, 0.2489], ["C", 0.8333, 0.5, 0.2489], ["C", 0.0, 0.8333, 0.2489], ["C", 0.0, 0.3333, 0.2489], ["H", 0.1667, 0.6667, 0.2738], ["H", 0.3333, 0.0, 0.2738], ["H", 0.1667, 0.1667, 0.2738], ["H", 0.3333, 0.5, 0.2738], ["H", 0.5, 0.8333, 0.2738], ["H", 0.5, 0.3333, 0.2738], ["H", 0.6667, 0.6667, 0.2738], ["H", 0.8333, 0.0, 0.2738], ["H", 0.6667, 0.1667, 0.2738], ["H", 0.8333, 0.5, 0.2738], ["H", 0.0, 0.8333, 0.2738], ["H", 0.0, 0.3333, 0.2738], ["Ti", 0.5012, 0.3306, 0.9456], ["O", 0.3338, 0.7697, 0.7259], ["O", 0.7388, 0.3246, 0.8436], ["Ti", 0.6188, 0.6933, 0.8219], ["Ti", 0.8066, 0.8387, 0.7021], ["O", 0.4327, 0.6319, 0.8081], ["Ti", 0.669, 0.0093, 0.9334], ["O", 0.4478, 0.2723, 0.8456], ["O", 0.6672, 0.3444, 0.9617], ["Ti", 0.7961, 0.7191, 0.8778], ["O", 0.9772, 0.4067, 0.8888], ["O", 0.2761, 0.9986, 0.7315], ["O", 0.5199, 0.508, 0.6763], ["O", 0.6647, 0.3544, 0.6765], ["O", 0.7942, 0.5492, 0.8764], ["O", 0.1992, 0.7429, 0.9046], ["O", 0.2163, 0.0317, 0.8468], ["Ti", 0.2782, 0.8626, 0.7565], ["O", 0.7257, 0.9353, 0.726], ["Ti", 0.6237, 0.1095, 0.7713], ["O", 0.9525, 0.8168, 0.9059], ["O", 0.6932, 0.1433, 0.9066], ["O", 0.5181, 0.1621, 0.7973], ["O", 0.2168, 0.9461, 0.7922], ["La", 0.0119, 0.2373, 0.9211], ["O", 0.1555, 0.1768, 0.7273], ["O", 0.8475, 0.8168, 0.8397], ["O", 0.0007, 0.0171, 0.8049], ["O", 0.6557, 0.5315, 0.8113], ["Ti", 0.1849, 0.6974, 0.6967], ["Ti", 0.3258, 0.1814, 0.8816], ["O", 0.8058, 0.5144, 0.7314], ["O", 0.4977, 0.4918, 0.9614], ["O", 0.6862, 0.7082, 0.9129], ["O", 0.6861, 0.1635, 0.7307], ["O", 0.676, 0.8561, 0.6731], ["O", 0.8784, 0.1609, 0.8478], ["Ti", 0.6377, 0.4387, 0.846], ["Ti", 0.3342, 0.8373, 0.9366], ["O", 0.3462, 0.1743, 0.9624], ["Ti", 0.1597, 0.0311, 0.7049], ["O", 0.5031, 0.3723, 0.7316], ["Ti", 0.325, 0.3181, 0.7467], ["Ti", 0.6456, 0.4803, 0.7035], ["O", 0.3172, 0.6718, 0.674], ["O", 0.3475, 0.8352, 0.8462], ["O", 0.3471, 0.0261, 0.8967], ["Ti", 0.8923, 0.6905, 0.7462], ["O", 0.1716, 0.3386, 0.961], ["Ti", 0.8251, 0.9923, 0.8173], ["La", 0.9514, 0.5862, 0.9218], ["O", 0.4869, 0.3418, 0.9048], ["Ti", 0.6709, 0.0394, 0.6996], ["O", 0.2962, 0.4658, 0.7435], ["Ti", 0.9212, 0.3509, 0.8499], ["La", 0.5966, 0.0486, 0.8597], ["Ti", 0.3435, 0.1389, 0.8096], ["O", 0.1888, 0.8357, 0.962], ["La", 0.0287, 0.3169, 0.7163], ["O", 0.8159, 0.1515, 0.9627], ["O", 0.1647, 0.8361, 0.6755], ["O", 0.4994, 0.9931, 0.9616], ["O", 0.1604, 0.3367, 0.6754], ["O", 0.0559, 0.757, 0.8485], ["O", 0.2376, 0.6946, 0.7861], ["O", 0.8442, 0.6867, 0.9619], ["O", 0.5142, 0.0012, 0.6755], ["O", 0.5887, 0.5899, 0.8619], ["Ti", 0.2216, 0.8637, 0.8697], ["O", 0.999, 0.487, 0.962], ["O", 0.7039, 0.6791, 0.7286], ["O", 0.9905, 0.9975, 0.9626], ["O", 0.65, 0.8757, 0.8427], ["O", 0.1951, 0.2203, 0.8939], ["O", 0.0265, 0.52, 0.6786], ["O", 0.2995, 0.5665, 0.8651], ["O", 0.4971, 0.8567, 0.9116], ["Ti", 0.8477, 0.8517, 0.9371], ["O", 0.479, 0.9264, 0.7682], ["O", 0.9886, 0.9909, 0.6755], ["O", 0.6771, 0.8432, 0.9627], ["O", 0.0836, 0.7015, 0.7392], ["O", 0.9933, 0.4191, 0.762], ["O", 0.8155, 0.6802, 0.6762], ["O", 0.9471, 0.6967, 0.7885], ["O", 0.0685, 0.502, 0.8242], ["La", 0.499, 0.7118, 0.7515], ["O", 0.8304, 0.1657, 0.6758], ["O", 0.7108, 0.8141, 0.7892], ["Ti", 0.0451, 0.5726, 0.7833], ["Ti", 0.0361, 0.8693, 0.8166], ["O", 0.3121, 0.2599, 0.7877], ["O", 0.7567, 0.0948, 0.7936], ["O", 0.297, 0.1403, 0.6754], ["La", 0.4455, 0.5992, 0.909], ["Ti", 0.285, 0.6409, 0.8307], ["O", 0.3371, 0.6877, 0.9598], ["O", 0.8214, 0.9903, 0.915], ["O", 0.9732, 0.8739, 0.7259]]}, "structure_after_r2scan": {"lattice_angstrom": [[9.228, 5.328, 0.0], [-9.228, 5.328, 0.0], [0.0, 0.0, 42.991]], "sites_fractional": [["Si", 0.0019, 0.5009, 0.6382], ["Si", 0.1658, 0.8311, 0.636], ["Si", 0.0007, 0.999, 0.6374], ["Si", 0.1663, 0.3326, 0.639], ["Si", 0.3315, 0.6657, 0.6352], ["Si", 0.3294, 0.1614, 0.6379], ["Si", 0.4998, 0.5006, 0.6382], ["Si", 0.6657, 0.8335, 0.6369], ["Si", 0.5017, 0.9987, 0.6374], ["Si", 0.6644, 0.3352, 0.6382], ["Si", 0.8301, 0.6664, 0.6375], ["Si", 0.8334, 0.1686, 0.6368], ["C", 0.1646, 0.6656, 0.6216], ["C", 0.3342, 0.9979, 0.6231], ["C", 0.1658, 0.1659, 0.6232], ["C", 0.3329, 0.4986, 0.6233], ["C", 0.5002, 0.8329, 0.6224], ["C", 0.4964, 0.3311, 0.6237], ["C", 0.6652, 0.6672, 0.6225], ["C", 0.834, 0.0011, 0.6231], ["C", 0.6663, 0.1686, 0.6234], ["C", 0.8338, 0.5004, 0.624], ["C", 0.999, 0.832, 0.6229], ["C", 0.0, 0.334, 0.6235], ["Si", 0.1657, 0.6662, 0.5783], ["Si", 0.3338, 0.9996, 0.5789], ["Si", 0.1665, 0.1667, 0.5793], ["Si", 0.3334, 0.4992, 0.5792], ["Si", 0.5002, 0.8332, 0.5786], ["Si", 0.4989, 0.3327, 0.5794], ["Si", 0.6661, 0.6668, 0.5789], ["Si", 0.8338, 0.0003, 0.579], ["Si", 0.6665, 0.1673, 0.5791], ["Si", 0.8337, 0.5, 0.5794], ["Si", 0.9996, 0.8328, 0.5789], ["Si", 1.0, 0.3335, 0.5793], ["C", 0.1667, 0.5, 0.5644], ["C", 0.3333, 0.8333, 0.5644], ["C", 0.1667, 1.0, 0.5644], ["C", 0.3333, 0.3333, 0.5644], ["C", 0.5, 0.6667, 0.5644], ["C", 0.5, 0.1667, 0.5644], ["C", 0.6667, 0.5, 0.5644], ["C", 0.8333, 0.8333, 0.5644], ["C", 0.6667, 1.0, 0.5644], ["C", 0.8333, 0.3333, 0.5644], ["C", 0.0, 0.6667, 0.5644], ["C", 0.0, 0.1667, 0.5644], ["Si", 0.1667, 0.5, 0.5203], ["Si", 0.3333, 0.8333, 0.5203], ["Si", 0.1667, 1.0, 0.5203], ["Si", 0.3333, 0.3333, 0.5203], ["Si", 0.5, 0.6667, 0.5203], ["Si", 0.5, 0.1667, 0.5203], ["Si", 0.6667, 0.5, 0.5203], ["Si", 0.8333, 0.8333, 0.5203], ["Si", 0.6667, 1.0, 0.5203], ["Si", 0.8333, 0.3333, 0.5203], ["Si", 0.0, 0.6667, 0.5203], ["Si", 0.0, 0.1667, 0.5203], ["C", 0.1667, 0.6667, 0.5056], ["C", 0.3333, 0.0, 0.5056], ["C", 0.1667, 0.1667, 0.5056], ["C", 0.3333, 0.5, 0.5056], ["C", 0.5, 0.8333, 0.5056], ["C", 0.5, 0.3333, 0.5056], ["C", 0.6667, 0.6667, 0.5056], ["C", 0.8333, 0.0, 0.5056], ["C", 0.6667, 0.1667, 0.5056], ["C", 0.8333, 0.5, 0.5056], ["C", 0.0, 0.8333, 0.5056], ["C", 0.0, 0.3333, 0.5056], ["Si", 0.1667, 0.6667, 0.4617], ["Si", 0.3333, 0.0, 0.4617], ["Si", 0.1667, 0.1667, 0.4617], ["Si", 0.3333, 0.5, 0.4617], ["Si", 0.5, 0.8333, 0.4617], ["Si", 0.5, 0.3333, 0.4617], ["Si", 0.6667, 0.6667, 0.4617], ["Si", 0.8333, 0.0, 0.4617], ["Si", 0.6667, 0.1667, 0.4617], ["Si", 0.8333, 0.5, 0.4617], ["Si", 0.0, 0.8333, 0.4617], ["Si", 0.0, 0.3333, 0.4617], ["C", 1.0, 0.5, 0.4472], ["C", 0.1667, 0.8333, 0.4472], ["C", 0.0, 0.0, 0.4472], ["C", 0.1667, 0.3333, 0.4472], ["C", 0.3333, 0.6667, 0.4472], ["C", 0.3333, 0.1667, 0.4472], ["C", 0.5, 0.5, 0.4472], ["C", 0.6667, 0.8333, 0.4472], ["C", 0.5, 1.0, 0.4472], ["C", 0.6667, 0.3333, 0.4472], ["C", 0.8333, 0.6667, 0.4472], ["C", 0.8333, 0.1667, 0.4472], ["Si", 1.0, 0.5, 0.4032], ["Si", 0.1667, 0.8333, 0.4032], ["Si", 0.0, 0.0, 0.4032], ["Si", 0.1667, 0.3333, 0.4032], ["Si", 0.3333, 0.6667, 0.4032], ["Si", 0.3333, 0.1667, 0.4032], ["Si", 0.5, 0.5, 0.4032], ["Si", 0.6667, 0.8333, 0.4032], ["Si", 0.5, 1.0, 0.4032], ["Si", 0.6667, 0.3333, 0.4032], ["Si", 0.8333, 0.6667, 0.4032], ["Si", 0.8333, 0.1667, 0.4032], ["C", 0.1667, 0.6667, 0.3885], ["C", 0.3333, 0.0, 0.3885], ["C", 0.1667, 0.1667, 0.3885], ["C", 0.3333, 0.5, 0.3885], ["C", 0.5, 0.8333, 0.3885], ["C", 0.5, 0.3333, 0.3885], ["C", 0.6667, 0.6667, 0.3885], ["C", 0.8333, 0.0, 0.3885], ["C", 0.6667, 0.1667, 0.3885], ["C", 0.8333, 0.5, 0.3885], ["C", 0.0, 0.8333, 0.3885], ["C", 0.0, 0.3333, 0.3885], ["H", 0.1667, 0.6667, 0.3636], ["H", 0.3333, 0.0, 0.3636], ["H", 0.1667, 0.1667, 0.3636], ["H", 0.3333, 0.5, 0.3636], ["H", 0.5, 0.8333, 0.3636], ["H", 0.5, 0.3333, 0.3636], ["H", 0.6667, 0.6667, 0.3636], ["H", 0.8333, 0.0, 0.3636], ["H", 0.6667, 0.1667, 0.3636], ["H", 0.8333, 0.5, 0.3636], ["H", 0.0, 0.8333, 0.3636], ["H", 0.0, 0.3333, 0.3636], ["Si", 0.9999, 0.4974, 0.9998], ["Si", 0.1664, 0.832, 0.0003], ["Si", 0.9974, 0.9994, 0.9994], ["Si", 0.1671, 0.3352, 0.9972], ["Si", 0.3328, 0.6701, 0.9993], ["Si", 0.3324, 0.1652, 0.0007], ["Si", 0.4985, 0.4998, 0.9997], ["Si", 0.6662, 0.8343, 0.0011], ["Si", 0.4997, 0.0005, 0.0012], ["Si", 0.6693, 0.3355, 0.0007], ["Si", 0.8334, 0.6686, 0.9996], ["Si", 0.8321, 0.1651, 0.0002], ["C", 0.166, 0.6659, 0.0146], ["C", 0.3326, 0.9995, 0.0148], ["C", 0.166, 0.1671, 0.0131], ["C", 0.333, 0.5021, 0.0131], ["C", 0.4995, 0.834, 0.015], ["C", 0.5, 0.3338, 0.0146], ["C", 0.6653, 0.6657, 0.0142], ["C", 0.8332, 1.0, 0.0153], ["C", 0.6664, 0.1677, 0.0146], ["C", 0.8343, 0.502, 0.0143], ["C", 0.0008, 0.8343, 0.0141], ["C", 0.0001, 0.3313, 0.0141], ["Si", 0.1665, 0.6663, 0.0584], ["Si", 0.3329, 0.9997, 0.0587], ["Si", 0.166, 0.1667, 0.0578], ["Si", 0.333, 0.5004, 0.0578], ["Si", 0.4997, 0.8332, 0.0587], ["Si", 0.5, 0.3336, 0.0586], ["Si", 0.6661, 0.6661, 0.0584], ["Si", 0.8336, 0.0002, 0.0587], ["Si", 0.6667, 0.1669, 0.0586], ["Si", 0.8335, 0.5005, 0.0583], ["Si", 0.0002, 0.8335, 0.0583], ["Si", 0.0003, 0.3326, 0.058], ["C", 0.1667, 0.5, 0.0731], ["C", 0.3333, 0.8333, 0.0731], ["C", 0.1667, 1.0, 0.0731], ["C", 0.3333, 0.3333, 0.0731], ["C", 0.5, 0.6667, 0.0731], ["C", 0.5, 0.1667, 0.0731], ["C", 0.6667, 0.5, 0.0731], ["C", 0.8333, 0.8333, 0.0731], ["C", 0.6667, 1.0, 0.0731], ["C", 0.8333, 0.3333, 0.0731], ["C", 0.0, 0.6667, 0.0731], ["C", 0.0, 0.1667, 0.0731], ["Si", 0.1667, 0.5, 0.1171], ["Si", 0.3333, 0.8333, 0.1171], ["Si", 0.1667, 1.0, 0.1171], ["Si", 0.3333, 0.3333, 0.1171], ["Si", 0.5, 0.6667, 0.1171], ["Si", 0.5, 0.1667, 0.1171], ["Si", 0.6667, 0.5, 0.1171], ["Si", 0.8333, 0.8333, 0.1171], ["Si", 0.6667, 1.0, 0.1171], ["Si", 0.8333, 0.3333, 0.1171], ["Si", 0.0, 0.6667, 0.1171], ["Si", 0.0, 0.1667, 0.1171], ["C", 0.1667, 0.6667, 0.1318], ["C", 0.3333, 0.0, 0.1318], ["C", 0.1667, 0.1667, 0.1318], ["C", 0.3333, 0.5, 0.1318], ["C", 0.5, 0.8333, 0.1318], ["C", 0.5, 0.3333, 0.1318], ["C", 0.6667, 0.6667, 0.1318], ["C", 0.8333, 0.0, 0.1318], ["C", 0.6667, 0.1667, 0.1318], ["C", 0.8333, 0.5, 0.1318], ["C", 0.0, 0.8333, 0.1318], ["C", 0.0, 0.3333, 0.1318], ["Si", 0.1667, 0.6667, 0.1757], ["Si", 0.3333, 0.0, 0.1757], ["Si", 0.1667, 0.1667, 0.1757], ["Si", 0.3333, 0.5, 0.1757], ["Si", 0.5, 0.8333, 0.1757], ["Si", 0.5, 0.3333, 0.1757], ["Si", 0.6667, 0.6667, 0.1757], ["Si", 0.8333, 0.0, 0.1757], ["Si", 0.6667, 0.1667, 0.1757], ["Si", 0.8333, 0.5, 0.1757], ["Si", 0.0, 0.8333, 0.1757], ["Si", 0.0, 0.3333, 0.1757], ["C", 1.0, 0.5, 0.1902], ["C", 0.1667, 0.8333, 0.1902], ["C", 0.0, 0.0, 0.1902], ["C", 0.1667, 0.3333, 0.1902], ["C", 0.3333, 0.6667, 0.1902], ["C", 0.3333, 0.1667, 0.1902], ["C", 0.5, 0.5, 0.1902], ["C", 0.6667, 0.8333, 0.1902], ["C", 0.5, 1.0, 0.1902], ["C", 0.6667, 0.3333, 0.1902], ["C", 0.8333, 0.6667, 0.1902], ["C", 0.8333, 0.1667, 0.1902], ["Si", 1.0, 0.5, 0.2343], ["Si", 0.1667, 0.8333, 0.2343], ["Si", 0.0, 0.0, 0.2343], ["Si", 0.1667, 0.3333, 0.2343], ["Si", 0.3333, 0.6667, 0.2343], ["Si", 0.3333, 0.1667, 0.2343], ["Si", 0.5, 0.5, 0.2343], ["Si", 0.6667, 0.8333, 0.2343], ["Si", 0.5, 1.0, 0.2343], ["Si", 0.6667, 0.3333, 0.2343], ["Si", 0.8333, 0.6667, 0.2343], ["Si", 0.8333, 0.1667, 0.2343], ["C", 0.1667, 0.6667, 0.2489], ["C", 0.3333, 0.0, 0.2489], ["C", 0.1667, 0.1667, 0.2489], ["C", 0.3333, 0.5, 0.2489], ["C", 0.5, 0.8333, 0.2489], ["C", 0.5, 0.3333, 0.2489], ["C", 0.6667, 0.6667, 0.2489], ["C", 0.8333, 0.0, 0.2489], ["C", 0.6667, 0.1667, 0.2489], ["C", 0.8333, 0.5, 0.2489], ["C", 0.0, 0.8333, 0.2489], ["C", 0.0, 0.3333, 0.2489], ["H", 0.1667, 0.6667, 0.2738], ["H", 0.3333, 0.0, 0.2738], ["H", 0.1667, 0.1667, 0.2738], ["H", 0.3333, 0.5, 0.2738], ["H", 0.5, 0.8333, 0.2738], ["H", 0.5, 0.3333, 0.2738], ["H", 0.6667, 0.6667, 0.2738], ["H", 0.8333, 0.0, 0.2738], ["H", 0.6667, 0.1667, 0.2738], ["H", 0.8333, 0.5, 0.2738], ["H", 0.0, 0.8333, 0.2738], ["H", 0.0, 0.3333, 0.2738], ["Ti", 0.5015, 0.3238, 0.9442], ["O", 0.3184, 0.7068, 0.727], ["O", 0.7331, 0.3004, 0.8501], ["Ti", 0.6002, 0.5946, 0.821], ["Ti", 0.8277, 0.8394, 0.7029], ["O", 0.4201, 0.5646, 0.8088], ["Ti", 0.6616, 0.0111, 0.9346], ["O", 0.4338, 0.2086, 0.8481], ["O", 0.6641, 0.3407, 0.9618], ["Ti", 0.7584, 0.6962, 0.8784], ["O", 0.9838, 0.4106, 0.8942], ["O", 0.2881, 0.954, 0.7307], ["O", 0.516, 0.5064, 0.6761], ["O", 0.6607, 0.3523, 0.6762], ["O", 0.7644, 0.5257, 0.8842], ["O", 0.2101, 0.7057, 0.9069], ["O", 0.2132, 0.9727, 0.8489], ["Ti", 0.2824, 0.8172, 0.7579], ["O", 0.8146, 0.9846, 0.7229], ["Ti", 0.6252, 0.0487, 0.7753], ["O", 0.9211, 0.8021, 0.9035], ["O", 0.6778, 0.1366, 0.9068], ["O", 0.5202, 0.0894, 0.8037], ["O", 0.2179, 0.8851, 0.7941], ["La", 0.0064, 0.2204, 0.9198], ["O", 0.172, 0.1358, 0.728], ["O", 0.8288, 0.7242, 0.835], ["O", 0.9969, 0.9476, 0.8066], ["O", 0.625, 0.4422, 0.8159], ["Ti", 0.1788, 0.6727, 0.6964], ["Ti", 0.3076, 0.1284, 0.8838], ["O", 0.8044, 0.5027, 0.7294], ["O", 0.4929, 0.4833, 0.9605], ["O", 0.6545, 0.6965, 0.9125], ["O", 0.6717, 0.117, 0.735], ["O", 0.6764, 0.8504, 0.6756], ["O", 0.8959, 0.1727, 0.858], ["Ti", 0.614, 0.3808, 0.8571], ["Ti", 0.3304, 0.8495, 0.9364], ["O", 0.3487, 0.1714, 0.962], ["Ti", 0.1782, 0.9955, 0.7035], ["O", 0.5076, 0.3932, 0.7332], ["Ti", 0.3296, 0.2748, 0.7496], ["Ti", 0.6487, 0.4853, 0.7015], ["O", 0.3192, 0.6707, 0.6728], ["O", 0.3551, 0.788, 0.8459], ["O", 0.3204, 0.9749, 0.903], ["Ti", 0.8983, 0.6689, 0.7468], ["O", 0.1722, 0.3399, 0.9594], ["Ti", 0.8048, 0.8911, 0.8135], ["La", 0.953, 0.5893, 0.9224], ["O", 0.4831, 0.2986, 0.9025], ["Ti", 0.6774, 0.0258, 0.6993], ["O", 0.2649, 0.3971, 0.7513], ["Ti", 0.9268, 0.3497, 0.8555], ["La", 0.6358, 0.021, 0.8591], ["Ti", 0.3452, 0.0759, 0.8126], ["O", 0.1818, 0.8331, 0.9618], ["La", 0.0257, 0.2503, 0.7191], ["O", 0.8168, 0.1518, 0.9623], ["O", 0.165, 0.8241, 0.6753], ["O", 0.4964, 0.9936, 0.9624], ["O", 0.1598, 0.3298, 0.6763], ["O", 0.0575, 0.7008, 0.8538], ["O", 0.2401, 0.6417, 0.7847], ["O", 0.8345, 0.6824, 0.9614], ["O", 0.523, 0.9987, 0.6755], ["O", 0.5609, 0.5416, 0.8619], ["Ti", 0.2321, 0.8151, 0.8705], ["O", 0.9968, 0.4911, 0.9626], ["O", 0.7111, 0.6809, 0.7281], ["O", 0.9788, 0.9883, 0.9612], ["O", 0.6875, 0.8323, 0.8491], ["O", 0.1794, 0.1705, 0.8943], ["O", 0.0244, 0.5157, 0.6769], ["O", 0.28, 0.5184, 0.8668], ["O", 0.4958, 0.8542, 0.9126], ["Ti", 0.8269, 0.8397, 0.9369], ["O", 0.4839, 0.8691, 0.7674], ["O", 0.0006, 0.9843, 0.6758], ["O", 0.6688, 0.8384, 0.9631], ["O", 0.0836, 0.6698, 0.7407], ["O", 0.9798, 0.3743, 0.7594], ["O", 0.8132, 0.6683, 0.6755], ["O", 0.9435, 0.6451, 0.7894], ["O", 0.0651, 0.4669, 0.8234], ["La", 0.4676, 0.634, 0.7513], ["O", 0.8268, 0.166, 0.676], ["O", 0.6894, 0.7417, 0.7879], ["Ti", 0.044, 0.5279, 0.7813], ["Ti", 0.0293, 0.802, 0.8196], ["O", 0.3257, 0.1968, 0.7881], ["O", 0.7503, 0.0296, 0.8008], ["O", 0.3077, 0.1281, 0.6755], ["La", 0.4094, 0.6007, 0.9158], ["Ti", 0.2787, 0.5887, 0.8309], ["O", 0.3371, 0.6896, 0.9609], ["O", 0.8054, 0.9822, 0.9143], ["O", 0.9889, 0.8449, 0.724]]}, "definitions": "The barrier for holes is the channel's valence edge less the insulator's, and that for electrons is the insulator's conduction edge less the channel's. By our own rule, the glass's valence edge passes over one filled level for every 20 anions, which in oxides usually puts it 0.2 to 0.7 eV under the highest, and with nitrogen can put it further. Its conduction edge passes over up to as many empty levels that are spread over fewer than ten atoms.", "run_times": ["r²SCAN and HSE06 on the channel's crystal (8 atoms): 8 s on 16 vCPUs (Intel Xeon).", "melt, quench and vibrations of the glass with PET-MAD, 6 runs (116 atoms): 938 to 2,749 s each on 4 vCPUs (AMD EPYC, Intel Xeon).", "r²SCAN relaxation of the glass in the DFT code, 6 runs (116 atoms): 180 to 1,814 s each on 16 vCPUs (AMD EPYC, Intel Xeon).", "levels of the glass in the DFT code, once with HSE06 and twice with dielectric-dependent PBE0, 6 runs (116 atoms): 400 to 1,444 s each on 16 vCPUs (AMD EPYC, Intel Xeon).", "melt and quench of the insulator on the channel with PET-MAD, 10 runs (267 atoms): 861 to 1,700 s each on 16 vCPUs (AMD EPYC, Intel Xeon).", "r²SCAN relaxation of the stack in the DFT code, 10 runs (363 atoms): 180 to 824 s each on 16 vCPUs (AMD EPYC, Intel Xeon)."]}